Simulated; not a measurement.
{"material": "amorphous SiO₂/largely crystalline HfO₂ with an oxide layer of 75% Zr and 25% Ti", "family": "dipole layers between amorphous silica and largely crystalline hafnia", "design": {"dopant": "Zr", "codopant": "Ti", "share": 25}, "added_cations_1e14_per_cm2": {"Ti": 1.81, "Zr": 5.44}, "method": "Learned potentials made this structure. NEP89 quenched the two films, and PET-MAD relaxed them, and then, with every mass set to 25 u, melted the middle of the stack at 5000 K, held it at 3200 K for 4.5 ps, cooled it to 1400 K in 9 ps and then to 100 K, and relaxed it. r²SCAN at 500 eV (PAW, Γ point, dipole correction) then relaxed it for up to 12 steps, towards 0.12 eV/Å. Atoms tagged 0 stayed where the potentials put them, and those tagged 2 moved as one body. The undoped stacks' and crystalline oxides' values were calculated beforehand in the DFT code, with the same PAW files. A threshold shift is the vacuum step of a blank, which is the same stack with a layer of HfO₂, less this stack's.", "check_against_measurements": "This method missed its check: for six elements, differences between mean shifts were 0.32 V off, where 0.25 was allowed and predicting no change gives 0.44. That supports a large change's direction, and not its size. The other quantities are unchecked. Measured with Ti alone, in other stacks: about +0.25 V for 1 nm of its oxide (Maeng et al., Applied Physics Letters 96, 082905, 2010). No measured shift was compared for Zr.", "limits": "There is no silicon channel, gate metal or fixed charge, and the layer was put at the interface by hand. The potentials have no explicit long-range electrostatics. PET-MAD's energies favour large dipoles more than r²SCAN's do, so it probably exaggerates differences between layers. The slab's free faces can set its gap. The melt's height is fixed by an assumed volume for each oxide, which the added thickness mostly repeats.", "note": "This is one small glass. Its step scatters from glass to glass by 0.6 to 1.2 V, depending on the layer, so only the mean of many is a prediction. A state's shares are as the DFT code divides it among the atoms, and another division would give other shares.", "zero_of_the_shifts": "The blank only adds HfO₂ to HfO₂, which should shift nothing, yet its vacuum step lies 0.26 ± 0.05 V from that of the stack with no layer, for an unknown cause. So the zero of these shifts is unsure by about that much, and those from the blank were mostly more negative than the measured ones. This layer's mean shift is negative from the blank and positive from the stack with no layer, so the calculation doesn't show which way it moves a threshold.", "threshold_shift_of_all_cells_V": {"mean": -0.047, "standard_error": 0.061, "cells": 127, "mean_from_the_stack_with_no_layer": 0.218}, "r2SCAN": {"vacuum_step_hafnia_less_silica_eV": -1.677, "slab_gap_eV": 3.535, "highest_filled_state_shares": {"Si": 0.0, "O": 0.95, "Hf": 0.05, "Zr": 0.0, "Ti": 0.0}, "lowest_empty_state_shares": {"Si": 0.0, "O": 0.17, "Hf": 0.02, "Zr": 0.03, "Ti": 0.77}, "threshold_shift_V": -0.118, "largest_force_left_eV_per_angstrom": 0.079, "dopants": {"Ti": {"effective_coordination_number": 4.47, "oxygen_bond_angstrom": 1.898, "share_of_its_oxygens_on_Si": 0.11, "share_of_its_oxygens_on_Hf": 0.78}, "Zr": {"effective_coordination_number": 5.22, "oxygen_bond_angstrom": 2.065, "share_of_its_oxygens_on_Si": 0.19, "share_of_its_oxygens_on_Hf": 0.69}}, "Si_O_Si_bridges": 44, "oxygens_on_one_Si": 8, "O_O_bonds": 0}, "structure_from_the_learned_potentials": {"cell_angstrom": [10.5, 10.5, 29.0], "elements": "Si O O Si O O Si O O O O O O O O O O O Si Si O Si O O O O Si Si O O Si O O Si Si O Si O Si Si O O O O Si Si O O O O O O O Si Si O O O Si Si Si O O Si O O O Si O O O Si O O O O Hf O O O O Hf O O O O Hf O O O O O O Hf O Hf O O Hf O O O O Hf Hf Hf Hf Hf O Hf Hf Hf Hf O Hf Hf Hf O Hf O O O O Hf O Hf O O O O O O O O O O Hf O O Hf O Hf O O Zr O Zr Zr O O O Ti O O O O O Ti O O O O O O O Zr Zr Zr", "tags": "001001101000110110010000100110111011001001111000011011011100100101110101111211211112112222121222212212221121211121221122111221112212122211222112111111111111111111111111", "positions_angstrom": [[9.808, 4.388, 6.022], [6.827, 3.411, 7.816], [10.145, 7.126, 12.05], [0.954, 9.727, 6.469], [6.502, 7.398, 5.473], [4.93, 6.786, 9.904], [2.984, 4.499, 9.161], [2.878, 5.903, 8.378], [8.45, 7.445, 9.843], [0.759, 0.532, 5.484], [5.803, 4.938, 6.025], [9.678, 7.114, 7.477], [5.13, 5.616, 12.417], [4.308, 1.579, 11.549], [9.866, 4.404, 7.636], [3.01, 8.306, 9.268], [9.482, 1.286, 11.993], [4.779, 7.23, 7.31], [6.358, 0.833, 6.457], [8.54, 0.261, 11.156], [8.28, 4.0, 5.628], [10.03, 7.358, 5.914], [0.396, 3.266, 5.529], [7.738, 0.859, 7.356], [6.128, 4.553, 10.179], [0.888, 8.255, 5.788], [6.811, 3.658, 6.219], [10.431, 8.723, 12.05], [3.222, 9.887, 11.336], [4.859, 0.7, 7.173], [10.444, 4.169, 9.175], [2.775, 7.406, 11.898], [9.355, 2.68, 19.15], [3.263, 0.778, 7.608], [5.828, 3.422, 9.063], [3.453, 4.778, 10.709], [3.914, 7.117, 8.653], [10.159, 9.804, 7.491], [5.915, 1.656, 11.37], [6.037, 6.415, 6.668], [4.265, 3.652, 8.634], [0.518, 3.046, 13.054], [6.125, 2.04, 9.814], [1.539, 3.863, 9.015], [4.958, 5.451, 10.826], [0.844, 1.93, 6.334], [7.196, 6.24, 7.827], [6.655, 10.052, 5.476], [10.175, 5.834, 5.347], [1.621, 1.559, 11.225], [10.006, 5.471, 10.03], [2.39, 1.992, 6.897], [0.913, 8.93, 10.761], [3.038, 0.9, 10.819], [7.415, 8.677, 5.87], [8.961, 9.329, 11.748], [10.095, 3.018, 10.292], [3.187, 0.952, 9.205], [9.21, 0.554, 8.003], [8.287, 7.394, 8.245], [0.213, 2.282, 11.63], [6.299, 2.237, 5.612], [8.869, 8.301, 5.226], [2.493, 8.566, 10.797], [10.222, 1.77, 7.534], [7.958, 5.875, 11.961], [6.954, 0.407, 11.491], [6.201, 2.753, 14.132], [7.6, 8.695, 7.513], [8.931, 0.389, 9.582], [2.43, 9.941, 7.137], [9.115, 6.442, 10.978], [6.209, 7.787, 19.866], [7.892, 3.007, 17.075], [7.825, 5.33, 18.032], [6.254, 8.986, 23.763], [6.312, 3.927, 18.249], [9.21, 9.784, 15.957], [2.756, 8.989, 23.765], [6.364, 2.582, 19.686], [10.178, 6.248, 17.508], [6.075, 9.219, 18.431], [1.206, 8.158, 19.052], [4.5, 6.583, 21.76], [2.423, 2.999, 16.322], [2.789, 5.534, 20.072], [4.499, 2.585, 23.336], [9.752, 6.547, 23.721], [1.002, 9.308, 21.951], [2.752, 3.734, 23.774], [4.674, 2.658, 17.711], [6.25, 1.292, 23.707], [6.671, 4.267, 14.532], [2.753, 10.423, 22.231], [0.994, 1.338, 21.752], [6.254, 10.424, 22.234], [4.498, 1.333, 21.751], [0.097, 4.271, 15.86], [9.754, 10.427, 22.237], [9.754, 8.991, 23.769], [4.065, 8.202, 18.622], [4.503, 9.306, 21.945], [8.003, 1.336, 21.755], [4.504, 7.839, 23.341], [9.57, 4.22, 17.651], [8.014, 1.225, 19.651], [1.0, 2.585, 23.341], [1.0, 6.26, 19.321], [6.247, 3.734, 23.764], [2.438, 9.587, 18.449], [7.895, 6.609, 19.627], [0.762, 1.911, 19.662], [8.005, 7.84, 23.342], [6.289, 5.277, 20.071], [6.25, 5.174, 22.24], [2.751, 5.175, 22.247], [4.56, 6.549, 19.619], [9.692, 5.643, 20.074], [1.003, 7.842, 23.346], [9.75, 1.295, 23.712], [7.461, 0.34, 17.874], [10.235, 1.611, 15.531], [2.957, 0.067, 20.139], [9.752, 5.177, 22.248], [8.006, 6.586, 21.759], [3.697, 1.247, 15.946], [9.748, 0.352, 20.163], [8.138, 6.838, 15.05], [8.003, 4.06, 21.954], [8.006, 9.308, 21.949], [4.714, 5.194, 18.084], [2.753, 6.546, 23.718], [2.232, 5.868, 17.541], [2.748, 1.292, 23.702], [1.002, 4.061, 21.959], [6.256, 6.544, 23.712], [3.48, 6.441, 13.432], [1.169, 0.73, 18.23], [4.498, 4.057, 21.949], [8.001, 2.588, 23.341], [9.75, 3.736, 23.774], [4.51, 1.439, 19.56], [6.187, 0.061, 20.099], [0.998, 6.588, 21.764], [6.959, 6.017, 13.678], [3.064, 7.425, 15.16], [8.315, 1.174, 16.168], [1.322, 6.156, 15.828], [0.565, 9.362, 13.389], [2.387, 9.85, 16.402], [7.206, 1.577, 14.668], [4.671, 8.491, 15.421], [5.37, 7.362, 14.1], [6.015, 8.38, 16.624], [4.628, 10.185, 14.99], [2.046, 1.214, 14.64], [0.405, 7.944, 15.713], [1.013, 2.829, 14.837], [2.844, 2.639, 19.634], [6.313, 2.724, 12.51], [4.767, 2.44, 14.786], [4.424, 0.158, 17.927], [2.173, 5.184, 14.232], [8.153, 8.168, 18.358], [0.887, 3.93, 18.667], [8.999, 7.805, 16.515], [0.725, 10.088, 15.231], [2.956, 3.946, 18.024]]}, "structure_after_r2SCAN": {"cell_angstrom": [10.5, 10.5, 29.0], "elements": "Si O O Si O O Si O O O O O O O O O O O Si Si O Si O O O O Si Si O O Si O O Si Si O Si O Si Si O O O O Si Si O O O O O O O Si Si O O O Si Si Si O O Si O O O Si O O O Si O O O O Hf O O O O Hf O O O O Hf O O O O O O Hf O Hf O O Hf O O O O Hf Hf Hf Hf Hf O Hf Hf Hf Hf O Hf Hf Hf O Hf O O O O Hf O Hf O O O O O O O O O O Hf O O Hf O Hf O O Zr O Zr Zr O O O Ti O O O O O Ti O O O O O O O Zr Zr Zr", "tags": "001001101000110110010000100110111011001001111000011011011100100101110101111211211112112222121222212212221121211121221122111221112212122211222112111111111111111111111111", "positions_angstrom": [[9.808, 4.388, 6.022], [6.827, 3.411, 7.816], [10.173, 7.212, 12.025], [0.954, 9.727, 6.469], [6.502, 7.398, 5.473], [4.938, 6.788, 9.888], [2.986, 4.496, 9.158], [2.878, 5.903, 8.378], [8.491, 7.481, 9.828], [0.759, 0.532, 5.484], [5.803, 4.938, 6.025], [9.678, 7.114, 7.477], [5.173, 5.614, 12.344], [4.282, 1.569, 11.559], [9.866, 4.404, 7.636], [3.03, 8.344, 9.197], [9.471, 1.354, 11.964], [4.779, 7.23, 7.31], [6.358, 0.833, 6.457], [8.514, 0.322, 11.151], [8.28, 4.0, 5.628], [10.03, 7.358, 5.914], [0.396, 3.266, 5.529], [7.738, 0.859, 7.356], [6.172, 4.556, 10.107], [0.888, 8.255, 5.788], [6.811, 3.658, 6.219], [10.427, 8.814, 11.933], [3.138, 9.889, 11.312], [4.859, 0.7, 7.173], [10.45, 4.198, 9.15], [2.671, 7.378, 11.707], [9.476, 2.841, 18.791], [3.263, 0.778, 7.608], [5.822, 3.402, 9.038], [3.487, 4.77, 10.698], [3.914, 7.117, 8.653], [10.159, 9.804, 7.491], [5.878, 1.693, 11.331], [6.037, 6.415, 6.668], [4.265, 3.652, 8.634], [0.531, 3.259, 12.802], [6.056, 2.0, 9.758], [1.542, 3.862, 9.025], [5.004, 5.43, 10.766], [0.844, 1.93, 6.334], [7.196, 6.24, 7.827], [6.655, 10.052, 5.476], [10.175, 5.834, 5.347], [1.579, 1.575, 11.138], [10.088, 5.507, 10.034], [2.39, 1.992, 6.897], [0.841, 8.968, 10.585], [3.011, 0.911, 10.806], [7.415, 8.677, 5.87], [8.926, 9.383, 11.739], [10.017, 3.017, 10.18], [3.203, 0.956, 9.2], [9.21, 0.554, 8.003], [8.287, 7.394, 8.245], [0.185, 2.335, 11.511], [6.299, 2.237, 5.612], [8.869, 8.301, 5.226], [2.42, 8.601, 10.681], [10.222, 1.77, 7.534], [7.98, 5.93, 11.88], [6.938, 0.476, 11.519], [6.238, 3.017, 13.915], [7.6, 8.695, 7.513], [8.909, 0.404, 9.579], [2.43, 9.941, 7.137], [9.173, 6.484, 10.948], [6.256, 7.977, 19.449], [7.975, 3.198, 16.789], [7.866, 5.558, 17.641], [6.313, 9.173, 23.34], [6.371, 4.14, 17.866], [9.31, 10.041, 15.605], [2.815, 9.176, 23.342], [6.447, 2.783, 19.3], [10.237, 6.479, 17.181], [6.13, 9.431, 18.024], [1.256, 8.358, 18.676], [4.56, 6.77, 21.338], [2.475, 3.201, 16.044], [2.865, 5.701, 19.667], [4.558, 2.772, 22.914], [9.811, 6.734, 23.299], [1.062, 9.495, 21.529], [2.811, 3.921, 23.351], [4.734, 2.885, 17.386], [6.309, 1.479, 23.285], [6.74, 4.496, 14.387], [2.812, 10.61, 21.808], [1.054, 1.524, 21.329], [6.314, 10.61, 21.812], [4.557, 1.52, 21.328], [0.106, 4.492, 15.578], [9.813, 10.614, 21.815], [9.813, 9.178, 23.346], [4.1, 8.421, 18.298], [4.562, 9.493, 21.523], [8.062, 1.523, 21.332], [4.563, 8.026, 22.918], [9.622, 4.437, 17.363], [8.089, 1.425, 19.238], [1.059, 2.772, 22.919], [1.057, 6.462, 18.966], [6.306, 3.921, 23.342], [2.516, 9.742, 18.046], [7.939, 6.82, 19.221], [0.87, 2.024, 19.207], [8.064, 8.026, 22.919], [6.347, 5.473, 19.665], [6.31, 5.361, 21.818], [2.81, 5.362, 21.824], [4.618, 6.75, 19.21], [9.73, 5.794, 19.65], [1.062, 8.028, 22.924], [9.81, 1.482, 23.289], [7.536, 0.526, 17.484], [10.334, 1.873, 15.234], [2.952, 0.283, 19.713], [9.812, 5.364, 21.825], [8.065, 6.772, 21.337], [3.769, 1.464, 15.612], [9.821, 0.511, 19.729], [8.196, 7.143, 14.767], [8.062, 4.246, 21.532], [8.066, 9.495, 21.526], [4.788, 5.43, 17.666], [2.812, 6.733, 23.295], [2.291, 6.096, 17.204], [2.808, 1.479, 23.28], [1.061, 4.248, 21.537], [6.315, 6.731, 23.289], [3.468, 6.447, 13.207], [1.239, 0.874, 17.688], [4.557, 4.244, 21.526], [8.06, 2.775, 22.919], [9.809, 3.923, 23.351], [4.588, 1.654, 19.167], [6.24, 0.258, 19.691], [1.058, 6.775, 21.341], [6.936, 6.266, 13.53], [2.975, 7.536, 14.793], [8.432, 1.407, 15.817], [1.317, 6.363, 15.542], [0.651, 9.55, 13.168], [2.653, 9.923, 15.973], [7.213, 1.814, 14.415], [4.507, 8.809, 15.037], [5.274, 7.559, 13.813], [5.849, 8.646, 16.228], [4.691, 10.483, 14.523], [2.116, 1.441, 14.36], [0.516, 8.226, 15.501], [1.124, 3.142, 14.561], [2.895, 2.813, 19.252], [6.298, 2.913, 12.299], [4.784, 2.756, 14.534], [4.497, 0.388, 17.548], [2.181, 5.17, 14.044], [8.161, 8.403, 17.967], [0.966, 4.129, 18.306], [9.103, 8.096, 16.189], [0.842, 10.346, 14.965], [3.025, 4.176, 17.696]]}, "run_times": ["melt and quench of 2 cells with the learned potential PET-MAD, 64 runs (168 atoms): 2,771 to 4,837 s each on 4 vCPUs (AMD EPYC, Intel Xeon).", "r²SCAN relaxation, 128 runs (168 atoms): 106 to 725 s each on 16 vCPUs (AMD EPYC, Intel Xeon).", "HSE06 single point, 4 runs (168 atoms): 511 to 561 s each on 16 vCPUs (AMD EPYC)."]}